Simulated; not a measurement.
{"formula": "BaZnSnS4", "space_group": "Fdd2", "property": "point defect", "of": {"defect": "La on Ba's site", "site": ["Ba", "8a", 0, 0, 0.0034]}, "method": {"name": "DD-RSH-CAM supercell at one k-point, with the atoms held where r²SCAN+rVV10 left them after a search in PBEsol, and corrected for its size", "program": "VASP 6.6.1, with our DFT code for the band gap and the permittivities, and pydefect 0.10.1 for the correction", "known_error": "Seventeen donors' levels were 0.19 eV from measured ones on average, but the six deeper than 0.1 eV were 0.4 off and the worst 1.7."}, "notes": ["Charges from +1 to −3 were calculated, in a supercell of 56 atoms whose images lie 12.4 Å apart. There, at one mean-value k-point, away from Γ, VASP relaxed 22 defect structures with PBEsol, and then, with r²SCAN+rVV10, the best at each charge that the defect held. A relaxation stops, often at its first step in the second functional, once it is predicted to gain under 4 meV more in the first or 8 meV in the second, and that gain is counted. One that runs out of steps may have up to 50 meV left. The size correction (after Kumagai and Oba) uses a static permittivity of 7.5 to 9.1 by axis. Of three sites it is on the one that is lowest at a charge of +1, by 0.00 and 0.03 eV in PBEsol. Its other charges were started only there, and on another site its levels may differ.", "This La has its usual valence at a charge of +1, so at −1 and −3 the last electrons may be trapped on the host's atoms beside it. Only the nearest neighbours are listed, so longer bonds may be left out.", "The remaining notes are on the crystal's structure and ground state.", "The gap in r²SCAN+rVV10 is typically 20 to 30% too narrow, by our tests."], "caution": "Some of these results are doubtful; see the notes after them.", "values": {"host_band_gap_eV": 4.17, "stable_charges": null, "transition_levels": [{"charges": "+1/-1", "above_valence_band_eV": 3.16, "below_conduction_band_eV": 1.01}, {"charges": "-1/-3", "above_valence_band_eV": null, "below_conduction_band_eV": null}]}, "structure": {"cell": {"a": 21.391, "b": 21.868, "c": 12.689}, "sites": [["Ba", "8a", 0, 0, 0.0034], ["Ba", "8a", 0, 0, 0.5], ["Ba", "16b", 0.001, 0.2482, 0.0019], ["Zn", "16b", 0.0723, 0.1253, 0.2143], ["Zn", "16b", 0.1115, 0.1246, 0.7501], ["Sn", "16b", 0.0701, 0.375, 0.2917], ["Sn", "16b", 0.1132, 0.3757, 0.752], ["S", "16b", 0.0277, 0.3759, 0.6327], ["S", "16b", 0.0327, 0.124, 0.8718], ["S", "16b", 0.0457, 0.1261, 0.3886], ["S", "16b", 0.0482, 0.3742, 0.1083], ["S", "16b", 0.1248, 0.4573, 0.3776], ["S", "16b", 0.1263, 0.4569, 0.8791], ["S", "16b", 0.125, 0.0431, 0.1294], ["S", "16b", 0.1245, 0.0432, 0.6266]], "relaxed_in": "r²SCAN+rVV10", "starting_structure": "a measured one from the Crystallography Open Database"}, "ground_state": {"method": "r²SCAN+rVV10", "program": "our DFT code", "energy_above_hull_meV_per_atom": 10, "magnetic_order": "none"}, "notes_on_the_results": {"notes": ["VASP then ran DD-RSH-CAM on six of the defect's structures and on the perfect cell, with the atoms held. Those are the states that were stable in r²SCAN or might become so, with any other spin that lay lowest in PBEsol but that neither of the two could hold, and the hybrid hasn't tested any other charge. The valence-band top is the perfect cell's highest level, moved by r²SCAN's step from its k-point to the true top, and the gap of 4.2 eV is DD-RSH-CAM's by our DFT code. These values leave out spin–orbit coupling, which narrows the ground state's gap by 0.02 eV. DD-RSH-CAM's share of exact exchange falls from 100% at short range to 20% at long range, which is the inverse of the crystal's electronic permittivity, and is half way between at 0.4 Å.", "The study in r²SCAN has these doubts. At a charge of 0 the electron is loosely trapped. In our tests such ones came out up to 1.1 eV deeper than in HSE06, so that charge's energy and levels aren't settled. At a charge of −3, but for the move of the conduction-band bottom to HSE06's, electrons are bound hardly more deeply than in the perfect crystal, if at all, and may lie on the host. So that charge isn't counted. That charge may be the lowest in mid-gap, so the energy there isn't settled. Whether a charge more negative than −1 is stable isn't known, since that turns on an energy that this method can't give. The hybrid ran only on its structures, so a level beside a charge of −3 isn't settled here either.", "As the Fermi level rises through the gap, the defect's charge seems to go from +1 to −1, then −3. (+1/−1) lies 3.16 eV above the valence-band top and 1.01 eV below the conduction-band bottom. It takes more than one electron at once (negative U), and there the charge 0 lies 0.23 eV higher. (−1/−3) isn't settled, and came out 3.60 eV above the valence-band top and 0.56 eV below the conduction-band bottom. It takes more than one electron at once (negative U), and there the charge −2 lies 0.14 eV higher.", "Counting from the valence-band top, the study from r²SCAN+rVV10's energies, in HSE06's gap of 3.4 eV, has (+1/0) at 2.40 eV; (0/−1) at 2.59 eV; (−1/−3) at 2.96 eV. That puts (+1/0) 1.02 eV, (0/−1) 0.83 eV and (−1/−3) 0.45 eV below HSE06's conduction-band bottom. That study's energy at a charge of 0 isn't plain r²SCAN's, whose self-interaction tends to spread a carrier. The trapped electron's energy is taken from its orbital, as calculated in the same structure without that carrier. Not all of that study's levels are settled.", "At a charge of +1, it has 8 S at 3.06 to 3.13 Å, where Ba had 8 S at 3.23 to 3.26 Å. At a charge of −1, it has 8 S at 2.78 to 3.18 Å, where Ba had 8 S at 3.23 to 3.26 Å, and one S atom has moved 1.2 Å off its site. At a charge of −3, it has 8 S at 2.83 to 3.24 Å, where Ba had 8 S at 3.23 to 3.26 Å, and 2 S atoms have moved 0.9 to 1.1 Å off their sites.", "With self-interaction taken out, the study in r²SCAN traps an electron 1.02 eV from the conduction-band bottom, at a charge of 0. Methods can differ by half an eV or more on such a carrier, even on one structure.", "At a charge of −3 at least one starting structure didn't settle, or rearranged the whole cell, and is left out. Where La has a partly filled d or f shell, its levels are less sure, since its structures and spins come from semilocal functionals, and a hybrid too can misplace such a shell."]}, "run_times": {"this_property": ["Our DFT code, r²SCAN DFPT permittivity and Born charges with their ground state (56 atoms, 16 k-points, further k-points of its own for the field's response): 2.2 min on 16 vCPUs (Intel Xeon).", "Our DFT code, RPA@r²SCAN dielectric matrix at one q-point with its ground state (56 atoms, 1 k-point, 6,190 empty bands, 100 eV screening cutoff): 16 min on 16 vCPUs (Intel Xeon).", "Our DFT code, DD-RSH-CAM single point (56 atoms, 4 k-points): 8.8 min on 32 vCPUs (Intel Xeon).", "Our DFT code, r²SCAN single point, 2 runs (56 atoms): 15 s (2×2×2 k-mesh) and 43 s (3×3×3 k-mesh) on 16 vCPUs (AMD EPYC).", "Our DFT code, r²SCAN single point with band energies, 2 runs (56 atoms, 2×2×2 k-mesh): 27 s (bands at 4 k-points) and 60 s (bands at 35 k-points) on 16 vCPUs (AMD EPYC).", "Our DFT code, HSE06 single point with band energies (56 atoms, 4 k-points, bands at 1 k-point): 11 min on 32 vCPUs (Intel Xeon).", "Our DFT code, r²SCAN single point with band energies (56 atoms, 3×3×3 k-mesh, bands at 4 k-points): 83 s on 16 vCPUs (Intel Xeon).", "Our DFT code, r²SCAN DFPT Γ-point phonons, permittivity and Born charges with their ground state (56 atoms, 16 k-points, further k-points of its own for the field's response): 20 min on 16 vCPUs (Intel Xeon).", "pydefect, finite-size charge corrections, 33 runs: 2 to 3 s each on 4 vCPUs, summing to 74 s.", "Its runs, timed or not, include those on the perfect crystal, and the semilocal search for the defect's structures."]}}